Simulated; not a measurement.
{"formula": "Bi2TeS2", "space_group": "R3m", "property": "point defect", "of": {"defect": "interstitial H"}, "method": {"name": "DD-RSH-CAM supercell at one k-point, with the atoms held where r²SCAN+rVV10 left them after a search in PBEsol, and corrected for its size", "program": "VASP 6.6.1, with our DFT code for the band gap and the permittivities, and pydefect 0.10.1 for the correction", "known_error": "Hydrogen's levels were 0.13 eV from measured ones on average in eight semiconductors."}, "notes": ["Charges from +1 to −1 were calculated, in a supercell of 50 atoms whose images lie 10.9 Å apart. There, at one mean-value k-point, away from Γ, VASP relaxed 14 defect structures with PBEsol, and then, with r²SCAN+rVV10, the best at each charge that the defect held. A relaxation stops, often at its first step in the second functional, once it is predicted to gain under 4 meV more in the first or 8 meV in the second, and that gain is counted. One that runs out of steps may have up to 50 meV left. The size correction (after Kumagai and Oba) uses a static permittivity of 14 to 89 by axis.", "Only its likeliest places were calculated, so a lower one may have been missed. Only the nearest neighbours are listed, so longer bonds may be left out.", "A shallow level's depth isn't the hybrid's own, since the model takes its mass and permittivity from the study in r²SCAN.", "The remaining notes are on the crystal's structure and ground state.", "The ground state's two gaps alone don't show whether spin–orbit coupling has inverted the bands.", "Without spin–orbit coupling, the gap in r²SCAN+rVV10 of a compound of Pb, Bi or Po can be far wider than the real one, as it is in PbTe and Bi₂Te₃.", "With spin–orbit coupling a gap in r²SCAN+rVV10 is usually too narrow, unless the bands are inverted, so it needn't be nearer the real one than the gap without."], "values": {"host_band_gap_eV": 1.08, "stable_charges": [1, 0], "transition_levels": [{"charges": "+1/0", "above_valence_band_eV": 1.08, "below_conduction_band_eV": 0.0, "kind": "shallow donor"}]}, "structure": {"cell": {"a": 4.135, "c": 29.173}, "sites": [["Bi", "3a", 0, 0, 0], ["Bi", "3a", 0, 0, 0.2097], ["Te", "3a", 0, 0, 0.3957], ["S", "3a", 0, 0, 0.6035], ["S", "3a", 0, 0, 0.829]], "relaxed_in": "r²SCAN+rVV10", "starting_structure": "a calculated one, made by putting other elements into a structure from the Materials Project or the Crystallography Open Database and relaxing it with the learned potential PET-OMat"}, "ground_state": {"method": "r²SCAN+rVV10", "program": "our DFT code", "energy_above_hull_meV_per_atom": 21, "magnetic_order": "none"}, "notes_on_the_results": {"notes": ["VASP then ran DD-RSH-CAM on three of the defect's structures and on the perfect cell, with the atoms held. Those are the states that were stable in r²SCAN or might become so, and the hybrid hasn't tested any other charge. The valence-band top is the perfect cell's highest level, moved by r²SCAN's step from its k-point to the true top, and the gap of 1.1 eV is DD-RSH-CAM's by our DFT code. These values leave out spin–orbit coupling, which narrows the ground state's gap by 0.73 eV. DD-RSH-CAM's share of exact exchange falls from 100% at short range to 7% at long range, which is the inverse of the crystal's electronic permittivity, and is half way between at 0.4 Å.", "As the Fermi level rises through the gap, the defect's charge goes from +1 to 0. (+1/0) is shallow: no deeper state of its electron was found, and a hydrogen-like model with a calculated band mass of 0.28 free-electron masses binds it by under 0.01 eV. No negative state was found to be stable in the gap (though the crossing (+1/−1) lies only 0.22 eV inside the conduction band).", "Counting from the valence-band top, the study from r²SCAN+rVV10's energies, in HSE06's gap of 1.2 eV, has (+1/0) shallow, under 0.01 eV from the conduction-band bottom by a hydrogen-like model.", "At a charge of +1, it has 1 S at 1.36 Å.", "In DD-RSH-CAM some of the charge is in a band at a charge of 0, so that state is left out.", "These further numbers aren't settled. A state at a charge of 0 isn't counted, since some of the charge is in a band. If it is counted, then by DD-RSH-CAM's own states, at +1, 0 and −1, (+1/0) lies 0.28 eV inside the conduction band. The energy of so spread an electron depends on the cell. At its one k-point, the perfect crystal's lowest empty level lies 0.45 eV above the conduction-band bottom, and the electron gains up to 0.11 eV by exchange with itself."]}, "run_times": {"this_property": ["Our DFT code, r²SCAN DFPT permittivity and Born charges with their ground state (5 atoms, 200 k-points, 675-point k-mesh for the density and further k-points of its own for the field's response): 26 s on 16 vCPUs (AMD EPYC).", "Our DFT code, RPA@r²SCAN dielectric matrix at one q-point with its ground state (5 atoms, 4 k-points, 1,292 empty bands, 150 eV screening cutoff): 6 s on 16 vCPUs (AMD EPYC).", "Our DFT code, DD-RSH-CAM single point (5 atoms, 121 k-points): 53 s on 16 vCPUs (Intel Xeon).", "Our DFT code, DD-RSH-CAM's screened stand-in single point with band energies (5 atoms, 121 k-points, bands at 4 k-points): 67 s on 16 vCPUs (AMD EPYC).", "Our DFT code, r²SCAN single point, 2 runs (5 atoms): 4 s (100 k-points) and 9 s (338 k-points) on 4 vCPUs.", "Our DFT code, r²SCAN single point with band energies, 3 runs (5 atoms): from 5 s (200 k-points, bands at 7 k-points) to 20 s (200 k-points, bands at 104 k-points) on 4 vCPUs (Intel Xeon), summing to 31 s.", "Our DFT code, HSE06 single point with band energies (5 atoms, 121 k-points, bands at 4 k-points): 70 s on 16 vCPUs (Intel Xeon).", "Our DFT code, r²SCAN DFPT Γ-point phonons, permittivity and Born charges with their ground state (5 atoms, 200 k-points, 675-point k-mesh for the density and further k-points of its own for the field's response): 1.7 min on 4 vCPUs (AMD EPYC).", "pydefect, finite-size charge corrections, 16 runs: 2 to 4 s each on 4 vCPUs (AMD EPYC), summing to 38 s.", "Its runs, timed or not, include those on the perfect crystal, and the semilocal search for the defect's structures."]}}